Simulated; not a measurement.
{"formula": "Ca3(SeO4)(TeO3)2", "space_group": "P2_1", "property": "elastic stiffness", "method": {"name": "r²SCAN, from the stresses under strains of about 1% with the atoms relaxed, at 0 K", "program": "dft", "known_error": "In our tests of r²SCAN on semiconductors and insulators without moments, the bulk modulus was typically 6% from the measured one (167 crystals), and the shear modulus 4%, mostly too high (57)."}, "notes": ["The constants are the independent ones, in Voigt's notation, with x along a and y in the plane of a and b.", "The first three moduli are a polycrystal's, as Hill's means of Reuss's and Voigt's bounds, and they give the sound speeds and the Debye temperature. The hydrostatic bulk modulus is a single crystal's, in the limit of zero pressure. The minimum conductivity is Cahill's estimate of what vibrations alone would carry in the same solid fully disordered, at high temperature, and isn't the crystal's.", "An elastically stable crystal can still have unstable vibrations.", "The values leave out spin–orbit coupling.", "The remaining notes are on the crystal's structure and ground state.", "The gap in r²SCAN is typically 20 to 30% too narrow, by our tests."], "caution": "Some of these results are doubtful; see the notes after them.", "values": {"bulk_modulus_GPa": 46.8, "shear_modulus_GPa": 18.4, "young_modulus_GPa": 48.7, "poisson_ratio": 0.33, "elastically_stable": true, "elastic_constants_GPa": {"C11": 54.7, "C12": 21.6, "C13": 35.5, "C22": 114, "C23": 38.2, "C33": 99.7, "C44": 30.8, "C55": 23.5, "C66": 5.4, "C15": -8.6, "C25": -4.6, "C35": -2.8, "C46": -4.3}, "density_g_per_cm3": 4.08, "hydrostatic_bulk_modulus_GPa": 42.6, "bulk_modulus_bounds_GPa": [42.6, 51.0], "shear_modulus_bounds_GPa": [13.3, 23.5], "universal_anisotropy_index": 4.0, "bulk_over_shear_modulus": 2.54, "young_moduli_along_x_y_z_GPa": [39.1, 97.2, 70.7], "linear_compressibilities_along_x_y_z_per_TPa": [15.6, 5.22, 2.68], "longitudinal_sound_speed_km_per_s": 4.18, "transverse_sound_speed_km_per_s": 2.12, "mean_sound_speed_km_per_s": 2.38, "debye_temperature_K": 283, "minimum_lattice_thermal_conductivity_W_per_m_K": 0.75}, "structure": {"cell": {"a": 8.39, "b": 5.62, "c": 11.168, "beta": 108.38}, "sites": [["Ca", "2a", 0.0094, 0, 0.1328], ["Ca", "2a", 0.0405, 0.4331, 0.3934], ["Ca", "2a", 0.3239, 0.4759, 0.1996], ["Te", "2a", 0.2649, 0.9856, 0.952], ["Te", "2a", 0.2945, 0.9595, 0.4346], ["Se", "2a", 0.3498, 0.4757, 0.7196], ["O", "2a", 0.0863, 0.8832, 0.8157], ["O", "2a", 0.123, 0.063, 0.4944], ["O", "2a", 0.1607, 0.2282, 0.0181], ["O", "2a", 0.1787, 0.7299, 0.3176], ["O", "2a", 0.2134, 0.3708, 0.7843], ["O", "2a", 0.2139, 0.753, 0.0541], ["O", "2a", 0.252, 0.5935, 0.5806], ["O", "2a", 0.2411, 0.2015, 0.3126], ["O", "2a", 0.4662, 0.6826, 0.8113], ["O", "2a", 0.4688, 0.2561, 0.6997]], "relaxed_in": "r²SCAN", "starting_structure": "a calculated one from the Open Quantum Materials Database"}, "ground_state": {"method": "r²SCAN", "program": "dft", "energy_above_hull_meV_per_atom": 21, "magnetic_order": "none"}, "notes_on_the_results": {"notes": ["The crystal is so anisotropic that its polycrystal's shear modulus, and what follows from that, is only a rough guide."]}, "run_times": {"this_property": ["r²SCAN relaxation in a fixed cell for the elastic constants, 9 runs (32 atoms, 36 k-points): from 24 s (4 steps) to 2.4 min (6 steps) on 16 vCPUs, summing to 8.8 min."]}}